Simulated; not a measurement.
{"step": "HCOOH* → COOH* + H*", "covered_by": "(Cp)*, 3 in the cell, or 1.8 a nm²", "abbreviations": {"Cp": "cyclopentadienyl, C5H5"}, "face": "Ru(10-15)", "about": "Part of a network of reactions for the thermal atomic layer deposition of Ru on itself. The slab was cut from the crystal at rev-vdW-DF2's lattice (a = 2.711, c = 4.276 Å), and is 7.2 Å thick, with its lowest 50% of atoms held. It has narrow (0001) terraces, between steps of both close-packed sorts. In rev-vdW-DF2's tests of this slab with Cl, CO and an adatom, a finer k-mesh than the energies' moved an energy of adsorption by up to 0.01 eV (0.6%), a wider cell (where the site was the same) by 0.01 eV (0.6%), and more held layers by 0.13 eV (7.0%), where the percentages are of those energies' mean size.", "method": "Plane-wave PAW DFT in our DFT code. rev-vdW-DF2 made the structures and vibrations, from starts that learned potentials proposed, and r²SCAN+rVV10, optB88-vdW and RPBE are single points on those structures. optB88-vdW is close kin to rev-vdW-DF2, so their agreement shows little. RPBE has no dispersion, so it binds large fragments too weakly, to the slab and to each other. A star marks what is adsorbed. Energies are electronic, with no zero-point energy unless they say so. PET-MAD ran with D3 dispersion. The slab is Ru100, with its lowest 50 atoms held, in a cell of 1.69 nm² by 25 Å, with a dipole correction. Its k-mesh is 2×2 shifted for structures and 2×2 shifted for energies, which are extrapolated from a Gaussian smearing of 0.2 eV. Each energy had a search for lower electronic states. rev-vdW-DF2's also tested for a magnet, and the other methods have spin only where it found one. In a bond or a structure the slab's atoms are marked (s) and the layer's (l), and z is from the slab's highest atom under the layer alone. Atoms count as bonded within 1.22 times the sum of their covalent radii plus 0.1 Å, and hollows of different stacking aren't told apart. Wavenumbers are with the slab held still, so by the reduced mass the stretch of a bond to one of its atoms is too low, by up to about half where that atom is much the lighter. The layer is held still too, so the stretch of a heavy atom's bond to one of its light atoms can be several times too low. The layer's copies are spectators, and whatever the equation names is added to them. Every structure has that same count, which stay whole on the slab but are arranged anew, and its energy is taken against the layer alone, as its own search arranged it, which needn't be the lowest way. What is added can squeeze the spectators into the rest of a small cell, which can cost more than on a wide face at this coverage. Only a metal atom that is added, bare or in a complex, may bond to spectators, and not if one of its ligands is their like. Any other bond to one counts as another species, and so as another step. Whether such a layer would form, or last at a process's temperature, isn't tested here. Each reactant and product is at its lowest found, in a cell of its own with the whole layer.", "the_layer_alone_in_rev-vdW-DF2": {"copies_by_their_bonds": {"C to 1 Ru (×4); C to 2 Ru": 2, "C to 1 Ru (×5)": 1}}, "search": "The learned potential PET-MAD began 18 scans and 40 guesses with the bonds half made, tried tops in 64 further arrangements of the spectators, and refined the lowest. DFT tried 4 of its lowest paths, and a lower one may exist. Moves between sites, of the spectators too, are taken to be faster than the step.", "known_errors": ["Against 15 barriers of small molecules on Ru, Rh, Ir and NiAl, derived from measurements (three are those of functionals that match molecular beams, one of them RPBE), the mean absolute error was 0.41 eV (46% of the mean size) in rev-vdW-DF2, 0.50 (55%) in r²SCAN+rVV10, 0.35 (39%) in optB88-vdW and 0.16 (18%) in RPBE. On average rev-vdW-DF2 put the 7 from the gas 0.56 eV (77%) too low, the 5 splittings on the surface 0.29 eV (31%) too low and the 3 recombinations 0.28 eV (22%) too high. In rev-vdW-DF2, 29 differences between them of over 0.2 eV (0.87 on average) were 58% off, and 86% had the right sign. So rev-vdW-DF2 missed our pass mark (0.2 eV and 25%, with differences under 50% off and 85% right in sign). RPBE met it. Trends between faces are barely tested. No measured case had a halogen, a precursor or a large ligand, or was on Mo or a silicide.", "That check is of clean faces. Among spectators only two values were checked, water's binding among O on Ru and CO's barrier to burning among O on Rh (with 0.44 of a layer, against the measured 0.5), and the mean absolute error was 0.18 eV (20% of the mean size) in rev-vdW-DF2, 0.33 (37%) in r²SCAN+rVV10, 0.18 (21%) in optB88-vdW and 0.27 (30%) in RPBE. These are too few for a pass.", "A lower arrangement may exist. A fragment that is no step's reactant has seldom had such a start.", "Of 161 random states and tops on covered faces, a search twice as long from another seed found one lower by over 0.1 eV for 29 (18%), by 1.12 eV at most, and only a higher one for 25. It found one for 1 of the 2 that had none.", "In 14 random cases with no spin in the narrower cells, VASP's r²SCAN+rVV10 gave the saddles' heights over their two ends within 0.008 eV of this program's on average (1.0% of their mean size), and 0.04 eV at worst."], "outcome": "On the lowest proposed path DFT found no saddle, and its start relaxed straight to the products. The top is no stationary point: DFT relaxed it with its reacting coordinates held where PET-MAD's path was highest, and with springs on any other bond within the adsorbate that was about to part.", "top_above_the_reactants_eV": {"covered": {"rev-vdW-DF2": 0.02, "r²SCAN+rVV10": 0.01, "optB88-vdW": 0.06, "RPBE": 0.02, "range": "0.05 eV, of values near zero (0.05 eV without RPBE)"}, "clean": {"rev-vdW-DF2": 0.19, "r²SCAN+rVV10": 0.24, "optB88-vdW": 0.19, "RPBE": 0.16}}, "top_above_the_free_molecule_eV": {"covered": {"rev-vdW-DF2": -1.16, "r²SCAN+rVV10": -1.42, "optB88-vdW": -1.15, "RPBE": -0.43, "range": "0.99 eV, 95% of their mean size (0.27 eV without RPBE)", "signs": "agree"}, "clean": {"rev-vdW-DF2": -1.11, "r²SCAN+rVV10": -1.36, "optB88-vdW": -1.1, "RPBE": -0.37}}, "top_above_the_products_eV": {"covered": {"rev-vdW-DF2": 0.86, "r²SCAN+rVV10": 0.88, "optB88-vdW": 0.79, "RPBE": 0.64, "range": "0.24 eV, 30% of their mean size (0.09 eV without RPBE)"}, "clean": {"rev-vdW-DF2": 0.73, "r²SCAN+rVV10": 0.79, "optB88-vdW": 0.72, "RPBE": 0.81}}, "reaction_energy_eV": {"covered": {"rev-vdW-DF2": -0.83, "r²SCAN+rVV10": -0.88, "optB88-vdW": -0.73, "RPBE": -0.63, "range": "0.25 eV, 33% of their mean size (0.15 eV without RPBE)", "signs": "agree"}, "clean": {"rev-vdW-DF2": -0.53, "r²SCAN+rVV10": -0.54, "optB88-vdW": -0.53, "RPBE": -0.65}}, "rates": {"about": "By transition-state theory, at kT/h over the highest in free energy of the top and the two sides, with no tunnelling, diffusion or count of equivalent paths. Where two fragments meet, a constant is per site, and is to be multiplied by both coverages. The adsorbate's atoms vibrate harmonically on a rigid slab, with imaginary modes and those under 50 cm⁻¹ raised to that, which understates the entropy of what is loosely bound. They leave out the layer's own vibrations and the entropy of its arrangements.", "°C": [200, 300, 400], "forward": {"rev-vdW-DF2_zero_point_change_to_the_top_eV": -0.1, "rev-vdW-DF2_prefactor_over_the_top_at_300_°C_per_s": "5.4e+12", "log10_rate_constant_per_s": {"rev-vdW-DF2": [13.0, 13.1, 13.1], "r²SCAN+rVV10": [13.0, 13.1, 13.1], "optB88-vdW": [13.0, 13.0, 13.0], "RPBE": [13.0, 13.1, 13.1], "range": [0.0, 0.1, 0.1], "range_without_RPBE": [0.0, 0.1, 0.1]}}, "backward": {"rev-vdW-DF2_zero_point_change_to_the_top_eV": 0.02, "rev-vdW-DF2_prefactor_over_the_top_at_300_°C_per_s": "3.9e+12", "log10_rate_constant_per_s": {"rev-vdW-DF2": [2.8, 4.6, 5.9], "r²SCAN+rVV10": [2.3, 4.2, 5.5], "optB88-vdW": [3.9, 5.5, 6.6], "RPBE": [5.0, 6.4, 7.4], "range": [2.7, 2.2, 1.9], "range_without_RPBE": [1.6, 1.3, 1.1]}}, "from_the_gas": {"about": "Of an ideal gas that is trapped at every collision, and then either leaves or takes this step, on 15 sites a nm². It assumes a free way to where the path begins, which may be a ready hole in the layer, so the real chance may be orders of magnitude lower.", "collisions_per_site_and_s_at_10_Pa": [12000.0, 11000.0, 10000.0], "log10_chance_per_collision_if_the_way_in_is_free": {"rev-vdW-DF2": [0.0, 0.0, 0.0], "r²SCAN+rVV10": [0.0, 0.0, 0.0], "optB88-vdW": [0.0, 0.0, 0.0], "RPBE": [-0.1, -0.3, -0.6], "range": [0.1, 0.3, 0.6], "range_without_RPBE": [0.0, 0.0, 0.0]}}}, "in_rev-vdW-DF2": {"apart": {"HCOOH*": "O to 1 Ru (×2); C to 1 Ru", "H*": "H to 3 Ru", "COOH*": "O to 1 Ru; C to 1 Ru"}, "along_the_path": {"top": {"eV_against_the_top_on_the_structures_mesh": 0.0, "parting_C2–H3_Å": 1.36, "bonded": "O to 1 Ru; C to 1 Ru; H to 1 Ru"}, "after": {"eV_against_the_top_on_the_structures_mesh": -0.65, "parting_C2–H3_Å": 2.67, "bonded": "O to 1 Ru; C to 1 Ru; H to 2 Ru"}}, "at_the_top": {"bonds_to_the_slab_Å": {"O1–Ru(s)": [2.09], "C2–Ru(s)": [2.02], "H3–Ru(s)": [1.75]}, "own_bonds_Å": {"O1–C2": 1.28, "C2–H3": 1.36, "C2–O4": 1.37, "O4–H5": 0.98}, "bader_charge_e": -0.5, "bader_charges_e": {"O1": -1.09, "C2": 1.15, "H3": -0.05, "O4": -1.06, "H5": 0.55}, "work_function_eV": {"the_layer_alone": 3.99, "with_it": 4.16}, "wavenumbers_cm-1": "133i 51 109 213 244 349 509 634 786 838 1041 1193 1363 1670 3500", "to_the_nearest_spectators_Å": ["H5–H(l) 2.71", "O4–H(l) 2.73", "O1–H(l) 2.90"], "structure_Å": "O1 0.00 0.00 1.96; C2 0.40 -1.19 1.69; H3 1.75 -1.37 1.76; O4 -0.23 -2.18 2.40; H5 0.12 -3.02 2.04; Ru(s) 0.18 0.79 0.03; Ru(s) 1.48 -1.65 0.05; H(l) -1.89 -4.82 2.31; H(l) -2.91 -2.66 2.23; H(l) -0.06 2.86 2.43"}}, "notes": ["Some of the clean face's values are from a cell of another width.", "On the clean face, the saddle's mode hardly changes the reacting C–H distance, so it's mainly another motion, such as a turn, a slide or an approach to the slab."], "doubts": ["The barrier to getting through the layer from the gas has no estimate here, and may be what limits this step.", "Some of these results are doubtful; see the notes after them."], "notes_on_the_results": {"doubts": ["In rev-vdW-DF2 1 of 5 starts of HCOOH* on the clean face didn't stay as they were. The lowest of those became COOH* + H*, 0.36 eV below the given state, which may be short-lived.", "Another path has a saddle in rev-vdW-DF2, at +0.14 eV from this top."]}, "run_times": ["a search for a fragment's layers with the learned potential PET-MAD (200 atoms): 5,025 s on 16 vCPUs (AMD EPYC).", "anneals by molecular dynamics, and relaxations with a learned potential, and not DFT (130 atoms): 131 s on one shared H100.", "relaxations with a learned potential, and not DFT (130 atoms): 1 s on one shared H100.", "rev-vdW-DF2 relaxation of a slab in our DFT code, 4 runs (130 atoms): 871 to 1,435 s each on 16 vCPUs (AMD EPYC).", "rev-vdW-DF2 single point on a slab in our DFT code, with a search for lower electronic states, 3 runs (130 to 135 atoms): 138 to 840 s each on 16 vCPUs (AMD EPYC, Intel Xeon).", "a search for a fragment's poses with the learned potential PET-MAD (105 atoms): 786 s on 16 vCPUs (AMD EPYC).", "a search for a step's saddles with the learned potential PET-MAD, 2 runs (105 to 135 atoms): 1,562 to 2,552 s each on 16 vCPUs (AMD EPYC, Intel Xeon).", "a search for a fragment's poses among spectators with the learned potential PET-MAD (135 atoms): 718 s on 16 vCPUs (AMD EPYC).", "rev-vdW-DF2 search for a saddle and its ends in our DFT code, with the learned potential PET-MAD choosing the steps (135 atoms): 4,934 s on 16 vCPUs (Intel Xeon).", "r²SCAN+rVV10 single point on a slab in our DFT code, with a search for lower electronic states, 2 runs (130 to 135 atoms): 349 to 363 s each on 16 vCPUs (AMD EPYC).", "optB88-vdW single point on a slab in our DFT code, with a search for lower electronic states, 2 runs (130 to 135 atoms): 110 to 114 s each on 16 vCPUs (AMD EPYC, Intel Xeon).", "RPBE single point on a slab in our DFT code, with a search for lower electronic states, 2 runs (130 to 135 atoms): 62 to 96 s each on 16 vCPUs (AMD EPYC).", "rev-vdW-DF2 force constants of an adsorbate by finite differences in our DFT code (135 atoms): 1,499 s on 16 vCPUs (AMD EPYC)."]}